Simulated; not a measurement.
{"title": "The resistivity that dilute P adds to NbSi2", "method": "Plane-wave PAW DFT in our DFT code, at 570 eV with a Fermi–Dirac smearing of 0.1 eV. In a small cell of 72 sites, r²SCAN relaxed each defect from one or more shaken starts with no symmetry, and the lowest end was searched for lower electronic and magnetic states in each functional but LAK, which is run without spin, and only where r²SCAN finds no moment. A moment that gains under 0.01 eV is dropped. That form, and up to two within 0.2 eV of it, were then relaxed with their symmetry held in a large cell of 243 sites at the crystal's own lattice, which chose between them. The resistivity is that of a lone defect in the infinite metal, to all orders in the large cell's self-consistent potential (on 3×3×3 k-points), and is averaged over its equivalent sites and orientations. One at.% is one defect for each 100 of the crystal's atoms. At the Nb site, a separate search in that small cell began with the guest in holes beside the empty site, or in the place of an unlike neighbour that had moved onto it. A few of its lowest new ends were further starts, and were ranked in the large cell too. One is taken if it's lower by about 0.02 eV or more. At the Nb site, a lower form of another sort, with the guest well off that site or a host atom off its own, is given separately, as a pair. Its gain is from the final runs, while the energies of the next lowest ends are the relaxations', so the two can differ. PBEsol, RPBE and LAK take the same structure, scaled to their own volume of the crystal. It's the cold, dilute limit, with no phonons, clusters or Kondo effect, and with no spin–orbit coupling unless that is named.", "our tests": "In our r²SCAN tests on about ten symmetric defects in six good metals, a denser mesh or a smearing of 0.04 eV changed the resistivity by at most 2%, and a cell of half the size by at most 4% (or 5% for one very weak scatterer). On 28 impurities' places, about twice as many fresh starts of the same kinds found nothing lower by more than about 0.01 eV, but other kinds of start often did. The functionals' spread is no bound on the error. Every guest between the sites also had a separate search, which began with it in a host atom's place. That found a lower form for about one in twelve, all in compounds, and their records give that form or tell of it. About half of all the guests between the sites also had a wider search in VASP, which led to a form lower than ours for about 4% of them, so some of the rest probably have one too. Where H, B, C, N, O, F, P, S, Cl or Ar stands for a host atom, it was also searched from farther off that site. That found a lower form or pair at about one site in five, as their records say. Other guests had that search only in a few roomy hosts. About 600 of the searched sites also had a wider search in VASP, which led to a still lower form or pair at about 4% of them, so some of the rest probably have one too.", "lab check": "This method passed its lab check on elemental metals. The main method differed from the measured residual resistivities of 67 solutes and vacancies, in 12 elemental metals, by 30% on average, where our limit for passing is 35%. The 6 vacancies were off by a factor of 1.6 on average (5 too high), and the 12 solutes in cobalt by a factor of 1.6 on average (11 too low). The worst was a magnetic solute, too low by a factor of 4.9 in r²SCAN, but within a quarter in three other functionals. The main method differed from 6 less certain values, among them Ru's only two, by a factor of 2.3 on average. We found no measurement for Rh, Ir or a compound.", "host": {"formula": "NbSi2", "structure": "C40", "space group": "P6_222 (180)", "a, b and c in r²SCAN, Å": [4.793, 4.793, 6.585]}, "defects": [{"defect": "P between the sites", "the added resistivity in the dilute limit, in µΩ·cm per at.%, as a mean over directions": {"r²SCAN": 62.7, "PBEsol": 64.7, "RPBE": 63.1, "LAK": 62.4}, "the methods' range, as % of their mean": 4, "that resistivity along each axis, in r²SCAN": {"a": 77.0, "c": 34.1}, "that resistivity from the small cell, in r²SCAN": {"relaxed": 65.9}, "the relaxed defect, in r²SCAN": {"nearest atoms' distances from it, Å (and those of their sites in the perfect crystal)": ["4 Si at 2.24 (1.71)", "4 Nb at 2.65 (2.64)"], "largest move of a host atom, Å": 0.6, "swelling of the crystal at a fixed number of sites, Å³, from the stress": 15.6, "Bader charge, e": -2.12, "host atoms' median Bader charges, e": {"Nb": 0.9, "Si": -0.45}}, "search": {"starts": 7, "of which ended in this form": 2, "next lowest ends, in r²SCAN": [{"eV higher, in the small cell": 0.23, "nearest atoms": {"Si": 3, "Nb": 4}, "shortest distance, Å": 2.18}, {"eV higher, in the small cell": 0.7, "nearest atoms": {"Si": 3, "Nb": 4}, "shortest distance, Å": 2.16}, {"eV higher, in the small cell": 0.75, "nearest atoms": {"Si": 4, "Nb": 4}, "shortest distance, Å": 2.22}]}}, {"defect": "P bound to a vacancy on the Nb site", "the added resistivity in the dilute limit, in µΩ·cm per at.%, as a mean over directions": {"r²SCAN": 65.8, "PBEsol": 63.5, "RPBE": 63.9, "LAK": 65.9}, "the methods' range, as % of their mean": 4, "that resistivity along each axis, in r²SCAN": {"a": 84.2, "c": 28.9}, "that resistivity from the small cell, in r²SCAN": {"relaxed": 63.3, "with the host's atoms left on their sites": 59.4}, "the relaxed defect, in r²SCAN": {"nearest atoms' distances from it, Å (and those of their sites in the perfect crystal)": ["1 Si at 2.30 (1.99)", "2 Si at 2.52 (2.54)", "2 Si at 2.54 (2.44)", "2 Nb at 2.72 (2.79)"], "largest move of a host atom, Å": 0.31, "distance from the site's middle, Å": 0.84, "swelling of the crystal at a fixed number of sites, Å³, from the stress": 2.2, "Bader charge, e": -1.04, "host atoms' median Bader charges, e": {"Nb": 0.9, "Si": -0.45}}, "search": {"starts": 2, "of which ended in this form": 2}, "notes_on_the_results": {"doubts": ["In r²SCAN it's only metastable, since the same atoms are 0.14 eV lower as a pair: P on one of Si's sites, near Si on the Nb site."]}}, {"defect": "P on the Si site", "the added resistivity in the dilute limit, in µΩ·cm per at.%, as a mean over directions": {"r²SCAN": 4.29, "PBEsol": 4.41, "RPBE": 4.38, "LAK": 4.36}, "the methods' range, as % of their mean": 3, "that resistivity along each axis, in r²SCAN": {"a": 4.94, "c": 2.98}, "that resistivity from the small cell, in r²SCAN": {"relaxed": 4.16, "with the host's atoms left on their sites": 4.02}, "the relaxed defect, in r²SCAN": {"nearest atoms' distances from it, Å (and those of their sites in the perfect crystal)": ["2 Nb at 2.57 (2.62)", "2 Si at 2.59 (2.55)", "1 Si at 2.64 (2.60)", "2 Nb at 2.69 (2.72)", "1 Nb at 2.83 (2.86)", "2 Si at 2.90 (2.85)", "2 Si at 3.16 (3.15)"], "largest move of a host atom, Å": 0.05, "swelling of the crystal at a fixed number of sites, Å³, from the stress": -1.3, "Bader charge, e": -1.01, "host atoms' median Bader charges, e": {"Nb": 0.9, "Si": -0.45}}, "search": {"starts": 2, "of which ended in this form": 2}}], "lower pairs": [{"defect": "P on one of Si's sites, near Si on the Nb site", "the added resistivity in the dilute limit, in µΩ·cm per at.%, as a mean over directions": {"r²SCAN": 65.3, "PBEsol": 63.5, "RPBE": 65.3, "LAK": 66.0}, "the methods' range, as % of their mean": 4, "its energy less that of P bound to a vacancy on the Nb site, which has the same atoms, eV": {"r²SCAN": -0.14, "PBEsol": -0.12, "RPBE": -0.06}, "that resistivity along each axis, in r²SCAN": {"a": 81.9, "c": 32.1}, "that resistivity from the small cell, in r²SCAN": {"relaxed": 64.6}, "the relaxed defect, in r²SCAN": {"nearest atoms' distances from it, Å (and those of their sites in the perfect crystal)": ["1 Nb at 2.54 (2.55)", "1 Si at 2.59 (2.56)", "1 Si at 2.65 (2.62)", "1 Nb at 2.68 (2.72)", "1 Nb at 2.74 (2.79)", "1 Nb at 2.75 (2.79)", "1 Si at 2.76 (2.78)", "1 Si at 2.77 (2.75)", "1 Si at 2.84 (2.78)", "1 Si at 2.97 (0.12)"], "largest move of a host atom, Å": 2.96, "distance from the site's middle, Å": 2.61, "its distance from the nearest site, which is Si's, Å": 0.12, "host atoms that moved over 1 Å": ["Si by 2.96 Å, to 0.77 Å from the nearest site, which is Nb's"], "swelling of the crystal at a fixed number of sites, Å³, from the stress": 0.6, "Bader charge, e": -0.92, "host atoms' median Bader charges, e": {"Nb": 0.9, "Si": -0.45}}, "search": {"starts": 4, "of which ended in this form": 1, "next lowest ends, in r²SCAN": [{"eV higher, in the large cell": 0.01, "nearest atoms": {"Si": 7, "Nb": 4}, "shortest distance, Å": 2.57}, {"eV higher, in the large cell": 0.14, "nearest atoms": {"Si": 5, "Nb": 2}, "shortest distance, Å": 2.3}]}, "doubts": ["Some of these results are doubtful; see the notes after them."], "notes_on_the_results": {"doubts": ["A host atom has moved 2.96 Å from its site, so the method is less reliable for it.", "Another form lies within 0.04 eV, and may be the real one."]}}], "where it sits": {"about": "Each place's energy over the lowest one's, in eV, with any host atom that it replaces returned to the crystal. Vibrations are left out, and this doesn't say how much dissolves. Those of the lower pairs that have a displaced host atom are left out of all this, and can be the lowest near a bound. The energies depend on the host's chemical potentials, and are given at the two outer bounds, where one of its own point defects costs nothing. A compound that forms a second phase first can stop an eV or more short of either. A functional is left out if those defects lack it, or if in it they would form by themselves. A place that is lowest at both bounds is lowest at any composition, and otherwise these don't settle it.", "at the bound that is rich in Nb": {"between the sites": {"r²SCAN": 4.26, "PBEsol": 4.47, "RPBE": 4.25}, "bound to a vacancy on the Nb site": {"r²SCAN": 6.87, "PBEsol": 6.62, "RPBE": 6.27}, "on the Si site": {"r²SCAN": 0.0, "PBEsol": 0.0, "RPBE": 0.0}}, "at the bound that is rich in Si": {"between the sites": {"r²SCAN": 1.99, "PBEsol": 2.29, "RPBE": 2.17}, "bound to a vacancy on the Nb site": {"r²SCAN": 0.06, "PBEsol": 0.07, "RPBE": 0.0}, "on the Si site": {"r²SCAN": 0.0, "PBEsol": 0.0, "RPBE": 0.02}}, "halfway between those": {"between the sites": {"r²SCAN": 3.12, "PBEsol": 3.38, "RPBE": 3.2}, "bound to a vacancy on the Nb site": {"r²SCAN": 3.46, "PBEsol": 3.35, "RPBE": 3.12}, "on the Si site": {"r²SCAN": 0.0, "PBEsol": 0.0, "RPBE": 0.0}}}, "series": ["The resistivity of P between the sites in conductors for wiring", "The resistivity of foreign atoms between the sites of NbSi2", "The resistivity of P in place of an atom in conductors for wiring", "The resistivity of foreign atoms on the Nb site of NbSi2", "The resistivity of foreign atoms on the Si site of NbSi2", "The resistivity of P paired with a vacancy or a displaced atom in conductors for wiring"], "structures, in r²SCAN": {"crystal": {"primitive vectors, Å": [[4.7934, 0.0, 0.0], [-2.3967, 4.1512, 0.0], [0.0, 0.0, 6.585]], "atoms, Å": ["Nb -1.1984 2.0756 1.0975", "Nb 1.1984 2.0756 5.4875", "Nb 2.3967 0 3.2925", "Si 2.3967 2.8337 3.2925", "Si -1.2557 3.4925 5.4875", "Si 1.2557 3.4925 1.0975", "Si 0 1.3176 3.2925", "Si 3.6524 0.6588 5.4875", "Si 1.141 0.6588 1.0975"], "supercell, in primitive vectors": [[3, 0, 0], [0, 3, 0], [0, 0, 3]]}, "P between the sites": {"place in the crystal, Å": [0.0, 0.0, 0.0], "nearest atoms, from there": ["P 0 0 0", "Si 1.319 1.142 1.403", "Si 1.319 -1.142 -1.403", "Si -1.319 1.142 -1.403", "Si -1.319 -1.142 1.403", "Nb -1.18 2.089 1.115", "Nb 1.18 2.089 -1.115", "Nb 1.18 -2.089 1.115", "Nb -1.18 -2.089 -1.115", "Si -0.069 1.33 3.377", "Si 0.069 1.33 -3.377", "Si 0.069 -1.33 3.377", "Si -0.069 -1.33 -3.377", "Si 3.649 0.658 -1.103", "Si 3.649 -0.658 1.103", "Si -3.649 0.658 1.103", "Si -3.649 -0.658 -1.103", "Si 1.269 3.595 1.073", "Si -1.269 3.595 -1.073", "Si -1.269 -3.595 1.073", "Si 1.269 -3.595 -1.073", "Nb 2.409 -0.018 3.331", "Nb 2.409 0.018 -3.331", "Nb -2.409 0.018 3.331", "Nb -2.409 -0.018 -3.331"]}, "P bound to a vacancy on the Nb site": {"place in the crystal, Å": [-1.198, 2.076, 1.097], "nearest atoms, from there": ["P 0.731 0.422 0", "Si -1.169 0.627 2.172", "Si -0.041 -1.326 -2.172", "Si 1.114 -0.761 2.19", "Si -0.102 1.345 -2.19", "Si -2.348 1.38 -0.023", "Si 0.021 -2.723 0.023", "Si -2.435 -1.406 0", "Si 2.432 -1.468 -0.022", "Si -0.055 2.84 0.022", "Si 2.724 1.573 0", "Nb 2.366 0.043 -2.143", "Nb 1.221 2.027 2.143", "Nb -1.205 -2.09 2.23", "Nb -2.413 0.002 -2.23", "Si -1.189 3.365 2.206", "Si 2.32 -2.712 -2.206", "Si -2.362 2.743 -2.205", "Si 1.194 -3.417 2.205", "Si -3.59 -0.77 2.196", "Si -2.461 -2.724 -2.196", "Si 3.643 0.743 2.221", "Si 2.465 2.784 -2.221", "Si -0.061 1.411 4.371", "Si 1.191 -0.758 -4.371", "Si 0.046 -1.429 4.421", "Si -1.215 0.754 -4.421"]}, "P on the Si site": {"place in the crystal, Å": [2.397, 2.834, 3.292], "nearest atoms, from there": ["P 0 0.03 0", "Nb -1.179 -0.748 2.147", "Nb 1.179 -0.748 -2.147", "Si -1.161 0.673 -2.228", "Si 1.161 0.673 2.228", "Si 0 2.671 0", "Nb -2.371 1.301 0.002", "Nb 2.371 1.301 -0.002", "Nb 0 -2.804 0", "Si -2.434 -1.545 -0.004", "Si 2.434 -1.545 0.004", "Si -1.145 1.99 2.204", "Si 1.145 1.99 -2.204", "Si 1.269 -2.188 2.201", "Si -1.269 -2.188 -2.201", "Nb -1.2 3.389 -2.193", "Nb 1.2 3.389 2.193", "Nb -3.594 -0.757 -2.197", "Nb 3.594 -0.757 2.197", "Si -3.652 0.659 2.189", "Si 3.652 0.659 -2.189", "Si -1.253 -3.493 2.189", "Si 1.253 -3.493 -2.189", "Si -1.144 0.65 4.382", "Si 1.144 0.65 -4.382", "Nb -1.2 -0.76 -4.389", "Nb 1.2 -0.76 4.389"]}, "P on one of Si's sites, near Si on the Nb site": {"place of the site that lost its atom, Å": [-1.198, 2.076, 1.097], "nearest atoms, from there": ["Si -0.701 -0.322 -0.027", "Si 0.043 1.325 -2.172", "Si 0.086 -1.344 -2.197", "Si -1.17 0.767 2.186", "P 1.196 -0.647 2.231", "Si 0.005 2.699 0.031", "Si 2.354 -1.363 -0.038", "Si 0.052 -2.79 0.019", "Si 2.484 1.442 -0.014", "Si -2.49 1.464 -0.045", "Si -2.717 -1.563 -0.001", "Nb -1.196 -1.996 2.147", "Nb -2.376 -0.042 -2.152", "Nb 1.221 2.036 2.236", "Nb 2.414 0.013 -2.235", "Si -2.329 2.712 -2.213", "Si -1.181 3.4 2.2", "Si 2.362 -2.73 -2.208", "Si 1.185 -3.42 2.211", "Si 2.469 2.736 -2.205", "Si 3.638 0.796 2.201", "Si -2.469 -2.777 -2.218", "Si -3.643 -0.746 2.217", "Si -1.193 0.758 -4.376", "Si 0.045 -1.423 4.413", "Si 1.217 -0.749 -4.42", "Si -0.061 1.434 4.422", "Nb 3.558 -2.038 2.196", "Nb 2.399 -0.005 4.372", "Si 2.342 -2.736 4.402"]}}, "run_times": ["r²SCAN relaxation of the perfect crystal in our DFT code (9 atoms): 15 s on 8 vCPUs (AMD EPYC).", "r²SCAN relaxations from several starts, without symmetry, in our DFT code, 5 runs (72 to 73 atoms): 419 to 3,182 s each on 16 vCPUs (AMD EPYC 9755, Intel Xeon).", "r²SCAN search for lower electronic states in our DFT code, 4 runs (72 to 73 atoms): 249 to 481 s each on 16 vCPUs (AMD EPYC, Intel Xeon 6975P-C).", "PBEsol stresses of the perfect crystal, for its volume, in our DFT code (9 atoms): 25 s on 8 vCPUs (AMD EPYC).", "PBEsol search for lower electronic states in our DFT code, 4 runs (72 to 73 atoms): 132 to 478 s each on 16 vCPUs (AMD EPYC, AMD EPYC 9755, Intel Xeon).", "RPBE stresses of the perfect crystal, for its volume, in our DFT code (9 atoms): 24 s on 8 vCPUs (AMD EPYC).", "RPBE search for lower electronic states in our DFT code, 4 runs (72 to 73 atoms): 181 to 287 s each on 16 vCPUs (AMD EPYC, AMD EPYC 9755, Intel Xeon 6975P-C).", "r²SCAN relaxation in our DFT code, 3 runs (243 to 244 atoms): 505 to 662 s each on 16 vCPUs (AMD EPYC, Intel Xeon, Intel Xeon 6975P-C).", "r²SCAN residual resistivity in our DFT code, 10 runs (72 to 244 atoms): 211 to 1,282 s each on 16 vCPUs (AMD EPYC, Intel Xeon, Intel Xeon 6975P-C).", "PBEsol residual resistivity in our DFT code, 4 runs (243 to 244 atoms): 547 to 1,908 s each on 16 vCPUs (AMD EPYC, Intel Xeon, Intel Xeon 6975P-C).", "RPBE residual resistivity in our DFT code, 4 runs (243 to 244 atoms): 393 to 888 s each on 16 vCPUs (AMD EPYC, Intel Xeon, Intel Xeon 6975P-C).", "LAK stresses of the perfect crystal, for its volume, in our DFT code (9 atoms): 34 s on 8 vCPUs (AMD EPYC).", "LAK residual resistivity in our DFT code (244 atoms): 1,337 s on 16 vCPUs (Intel Xeon).", "r²SCAN single point on the perfect supercell in our DFT code, 2 runs (72 to 243 atoms): 20 to 67 s each on 16 vCPUs (AMD EPYC).", "PBEsol single point on the perfect supercell in our DFT code (243 atoms): 39 s on 16 vCPUs (AMD EPYC).", "RPBE single point on the perfect supercell in our DFT code (243 atoms): 44 s on 16 vCPUs (AMD EPYC).", "r²SCAN stresses of the perfect crystal, for its volume, in our DFT code (9 atoms): 30 s on 8 vCPUs (AMD EPYC).", "r²SCAN relaxation in our DFT code, in which at least one calculation stopped for want of memory, 2 runs: 226 to 313 s each on 16 vCPUs (AMD EPYC, AMD EPYC 9R45).", "r²SCAN relaxation in our DFT code, 2 runs (243 atoms): 23 to 39 s each on one H100.", "LAK residual resistivity in our DFT code, in which at least one calculation stopped for want of memory, 3 runs: 96 to 472 s each on 16 vCPUs (AMD EPYC, Intel Xeon 6975P-C).", "LAK residual resistivity in our DFT code, 3 runs (243 atoms): 31 to 40 s each on one H100."]}